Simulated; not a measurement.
{"formula": "Ti6Mn5Ru", "space_group": "Immm", "property": "electric field gradients and quadrupole couplings", "method": {"name": "r²SCAN", "program": "dft", "known_error": "In our tests on 74 crystals, none a known magnet or with a U, 83 quadrupole couplings lay typically 10% from the measured ones, but small ones can be far off, and in four salts with nearly degenerate d orbitals Fe's Mössbauer splittings were mostly 1.6 to 3 times too large."}, "notes": ["The gradients are those of the magnetic state, whose order, uneven filling of the orbitals or slight distortion can give a site a gradient or an asymmetry that the structure's symmetry forbids. An NQR line leaves out the hyperfine field of that order, which would split it.", "The remaining notes are on the crystal's structure and ground state.", "r²SCAN can give a metal moments that are too large, or that the real one lacks, and can choose the wrong order."], "caution": "Some of these results are doubtful; see the notes after them.", "structure": {"cell": {"a": 4.275, "b": 6.084, "c": 12.891}, "sites": [["Ti", "4g", 0, 0.2499, 0], ["Ti", "8l", 0, 0.2499, 0.3335], ["Mn", "2b", 0, 0.5, 0.5], ["Mn", "4i", 0, 0, 0.1663], ["Mn", "4j", 0.5, 0, 0.3293], ["Ru", "2c", 0.5, 0.5, 0]], "relaxed_in": "r²SCAN", "starting_structure": "a calculated one from the Alexandria database"}, "values": {"sites": null}, "ground_state": {"method": "r²SCAN", "program": "dft", "energy_above_hull_meV_per_atom": 3, "magnetic_order": "ferrimagnetic"}, "notes_on_the_results": {"notes": ["The gradients are for atoms at rest. Vzz is the tensor's principal value of largest size, in 10²¹ V/m², and η its asymmetry. C_Q is the size of eQVzz/h, for ⁵⁵Mn, which has spin 5/2 and Q = +330 mb (Stone, IAEA, INDC(NDS)-0833, 2021). A site's number counts its element's sites in the structure's order. None is given as a value, since a gradient at Mn didn't settle.", "At Mn1, Vzz = −0.28 along b and η = 0.97, so ⁵⁵Mn has C_Q = 2.26 MHz and its highest NQR line at 0.602 MHz. A coarser mesh of k-points changes it by 6%.", "The gradient at Mn2 didn't settle, since its Vzz of about −0.11 changes by 0.04 on a coarser mesh of k-points.", "At Mn3, Vzz = −0.195 along a and η = 0.51, so ⁵⁵Mn has C_Q = 1.55 MHz and its highest NQR line at 0.446 MHz. A coarser mesh of k-points changes it by 15%.", "By Löwdin's projections, Mn1's d orbitals hold 5.93 electrons, and dxy + dx²−y² − (dxz + dyz)/2 − dz² is −0.03, with z along the axis of Vzz; Mn3's d orbitals hold 5.94 electrons, and dxy + dx²−y² − (dxz + dyz)/2 − dz² is −0.02, with z along the axis of Vzz. These counts move charge from anions to cations, so they compare only between sites with like neighbours, and to about 0.03 electron. A positive imbalance makes Vzz more positive, but uneven p orbitals, which aren't counted, often outweigh it.", "Vzz at other sites: Ti1 −0.61, Ti2 −0.42, Ru −0.94 (with η = 0.98, so of unsure sign).", "At another element's site that isn't called unsure, a coarser mesh of k-points may change the gradient by up to a quarter, or by 0.04 × 10²¹ V/m² where it is small."]}, "run_times": {"this_property": ["r²SCAN single point with electric field gradients, 2 runs (12 atoms, spin-polarised): 46 s (540 k-points) and 97 s (1,125 k-points) on 16 vCPUs (AMD EPYC).", "r²SCAN single point (12 atoms, 540 k-points, spin-polarised): 58 s on 16 vCPUs (AMD EPYC).", "Together these used 54 vCPU-minutes."]}}